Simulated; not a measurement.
{"formula": "Na2UO4", "space_group": "Pccn", "property": "spin–orbit splittings at the band edges", "method": {"name": "r²SCAN with spin–orbit coupling", "program": "dft", "known_error": "In our tests on 11 semiconductors with no atom heavier than tellurium, r²SCAN's split-off energies were typically 5% under the measured ones (in Carrier and Wei, arXiv:cond-mat/0403409), while its gaps are usually too narrow, and its spin splittings have had only one test against measurement (Sakano et al., arXiv:1205.3005)."}, "notes": ["The bands, and so the gap, were made self-consistent with spin–orbit coupling, with no atom moved.", "The crystal has an inversion, which with time reversal keeps every level twofold, so no band's spins are split.", "The remaining notes are on the crystal's structure and ground state.", "A real form can lie above another if it is made at high pressure or temperature. DFT can also misrank two forms, as r²SCAN puts rutile above anatase, and hcp Co above bcc.", "Where empty 5f levels set the gap, that in r²SCAN can be far narrower than a hybrid functional's, and we haven't tested it against measurement.", "With spin–orbit coupling a gap in r²SCAN is usually too narrow, so it needn't be nearer the real one than the gap without."], "caution": "The crystal's structure or ground state is in some doubt; see the notes after the results.", "values": {"r²SCAN_gap_without_the_coupling_eV": 2.27, "r²SCAN_gap_with_the_coupling_eV": 1.83, "valence_top_at": "Γ", "conduction_bottom_at": "Γ", "valence_spin_splitting_meV": 0, "valence_spin_splitting_coefficient_α_eV_Å": 0, "conduction_spin_splitting_meV": 0, "conduction_spin_splitting_coefficient_α_eV_Å": 0}, "structure": {"cell": {"a": 5.901, "b": 11.943, "c": 5.905}, "sites": [["Na", "8e", 0.0283, 0.1568, 0.4578], ["U", "4a", 0, 0, 0], ["O", "8e", 0.0716, 0.1556, 0.0337], ["O", "8e", 0.1847, 0.5303, 0.8119]], "relaxed_in": "r²SCAN", "starting_structure": "a measured one from the Crystallography Open Database"}, "ground_state": {"method": "r²SCAN", "program": "dft", "energy_above_hull_meV_per_atom": 37, "magnetic_order": "none"}, "notes_on_the_results": {"notes": ["Without the coupling, neither edge is a threefold level that lies clear of the other bands, so no split-off energy is given.", "The remaining notes are on the crystal's structure and ground state.", "The crystal lies 37 meV per atom above another structure of this formula, one from the Materials Project in space group Pbam."]}, "run_times": {"this_property": ["r²SCAN+SOC single point with band energies (28 atoms, 24 k-points, with a search for the band edges over many further k-points): 26 s on 16 vCPUs (AMD EPYC)."]}}